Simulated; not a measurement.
{"series": "SiI2OCH3* → CH3O* + SiI2*, on the clean faces of conductors", "what_changes": "the face", "about": "These values are gathered from the members' own records, and the series may have further members that aren't given here. A pair of members is compared in the methods that have both. The methods disagree on it if two put it in opposite orders, each by more than any stated margin, and it's otherwise too close to tell if one is within that margin. Signs are counted likewise. A percentage is null where the mean size is within the margin. Agreement between methods doesn't show that they're right.", "quantities": [{"quantity": "the reaction's energy, in eV", "methods_and_checks": ["Plane-wave PAW DFT. rev-vdW-DF2 made the structures and vibrations, from starts that learned potentials proposed, and r²SCAN+rVV10, optB88-vdW and RPBE are single points on those structures. optB88-vdW is close kin to rev-vdW-DF2, so their agreement shows little, and RPBE has no dispersion, so it binds large fragments too weakly. A star marks what is adsorbed. Each fragment is alone in its cell on a clean face, where a film that grows is crowded and rough. Energies are electronic, with no zero-point energy unless they say so. Against 9 binding energies of H, O and small molecules on Ru, Rh and Ir, derived from measurements, the mean absolute error was 0.33 eV (29% of the mean size) in rev-vdW-DF2, 0.49 (43%) in r²SCAN+rVV10, 0.33 (29%) in optB88-vdW and 0.29 (25%) in RPBE. In rev-vdW-DF2, all of them were too strong. RPBE's error is mostly that of NH₃ and two alkanes, which it binds too weakly or not at all. In rev-vdW-DF2, 7 differences between them of over 0.2 eV (0.61 on average) were 25% off, and 100% had the right sign. So rev-vdW-DF2 missed our pass mark (0.2 eV and 25%, with differences under 50% off and 85% right in sign). Trends between faces are barely tested. No measured case had a halogen, a precursor or a large ligand, or was on Mo or a compound."], "members": [{"member": "HfSi(210)", "rev-vdW-DF2": -0.1, "r²SCAN+rVV10": -0.02, "optB88-vdW": -0.1, "RPBE": -0.25}, {"member": "NbSi₂(10-12)", "note": "SiI2* moves distant atoms of the slab by up to 0.8 Å, so its energy may include a change of the face itself.", "rev-vdW-DF2": -0.17, "r²SCAN+rVV10": -0.42, "optB88-vdW": -0.1, "RPBE": -0.14}, {"member": "TaSi₂(10-12)", "rev-vdW-DF2": 0.04, "r²SCAN+rVV10": -0.02, "optB88-vdW": 0.07, "RPBE": 0.06}, {"member": "ZrSi₂(021)", "rev-vdW-DF2": -0.38, "r²SCAN+rVV10": -0.31, "optB88-vdW": -0.25, "RPBE": -0.33}]}, {"quantity": "the barrier, as the rise from the reactants to the highest of them, the top and the products, in eV"}]}